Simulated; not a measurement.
{"formula": "RbTlTcBr6", "space_group": "C2/c", "property": "Bader charges", "method": {"name": "r²SCAN+rVV10, with Bader's analysis of the density", "program": "our DFT code", "known_error": "In our tests on over 100 crystals, our DFT code's and VASP's mean charges of an element differed by 0.01 e in the median, and by about 0.3 e at most, in perchlorates, where our DFT code's match a calculation with all the electrons."}, "notes": ["A Bader charge is not an oxidation state: in a salt it's usually smaller, and in an alloy it also counts how the atoms share the space.", "Our own script averages the atoms' charges, and gives any maximum of the density on a bond between two like atoms of a non-metal or metalloid to those atoms.", "The values leave out spin–orbit coupling.", "The remaining notes are on the crystal's structure and ground state.", "Without a U, the gap in r²SCAN+rVV10 of a compound with moments on an open d shell can be several times too narrow.", "r²SCAN+rVV10 can choose the wrong magnetic order, or give one to a crystal that really has none."], "values": {"mean_charges_e": {"Rb": 0.86, "Tl": 0.72, "Tc": 1.44, "Br": -0.5}, "mean_basin_volumes_Å3": {"Rb": 29.2, "Tl": 34.4, "Tc": 13.9, "Br": 38.5}}, "structure": {"cell": {"a": 7.505, "b": 14.271, "c": 12.023, "beta": 91.87}, "sites": [["Rb", "4a", 0, 0, 0], ["Tl", "4e", 0, 0.3509, 0.25], ["Tc", "4e", 0, 0.6761, 0.25], ["Br", "8f", 0.1157, 0.4493, 0.6241], ["Br", "8f", 0.1235, 0.2008, 0.6239], ["Br", "8f", 0.2113, 0.1779, 0.137]], "relaxed_in": "r²SCAN+rVV10", "starting_structure": "a calculated one from the Alexandria database"}, "ground_state": {"method": "r²SCAN+rVV10", "program": "our DFT code", "energy_above_hull_meV_per_atom": 105, "magnetic_order": "antiferromagnetic"}, "notes_on_the_results": {"notes": ["The basins leave out 4% of the cell, where the density is under 0.001 electrons per bohr³.", "The remaining notes are on the crystal's structure and ground state.", "The crystal's relaxation began in space group P-31c with 18 atoms in the primitive cell, and didn't keep that symmetry."]}, "run_times": {"this_property": ["Our DFT code, r²SCAN+rVV10 single point with Bader charges (36 atoms, 48 k-points, spin-polarised): 2.0 min on 16 vCPUs (Intel Xeon)."]}}